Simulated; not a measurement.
{"formula": "TbInO3", "space_group": "P6_3cm", "property": "relaxed structure and ground state", "method": {"name": "LDA", "program": "our DFT code", "in_general": "The crystal is relaxed with density functional theory in our DFT code, a plane-wave PAW code, using LDA, the local density approximation, with spin. DFT starts from a learned potential's guess (PET-MAD or PET-OMat) where that lies near the starting structure, and from the starting structure too where the guess goes far. A few collinear magnetic orders are tried wherever a moment survives, and the relaxation keeps the starting symmetry unless such an order lowers it. All this is at 0 K, for perfectly ordered crystals, without zero-point energy, spin–orbit coupling, a Hubbard U or long-range dispersion forces.", "caveats": ["Holding 4f in the core can leave false steps in formation energy against La and Lu, which keep it in the valence. We haven't measured them in LDA. A frozen 4f shell overstates the lanthanides' contraction. In our r²SCAN tests against measured cells, insulators' volumes were typically 2% too large with Pr or Nd and 1 to 2% too small with Dy to Tm, against 0.5% too large with Y, La or Lu.", "Tb's filled 4f level can really lie above the anions' bands, and narrow the gap greatly. Tb₂O₃'s measured optical gap is 3.8 eV (quoted by Gillen et al., arXiv:1208.0503), while in our test HSE06 gave 5.1 with that shell frozen.", "Its PAW files were made for PBE, and in tests two programs' LDA formation energies typically differed by 0.01 eV per atom, and by 0.02 in oxides.", "Our PAW files hold the 4f electrons of Tb in the core, as those of a trivalent ion, so its 4f moments and levels are left out unless a method treats that shell by name."]}, "notes": ["Tb is calculated as trivalent, with its 4f electrons held in the core, so their moment and levels are left out. Its PAW file is pslibrary's, regenerated by Quantum ESPRESSO 7.5's atomic code with an added f projector that was set by agreement with VASP.", "Holding 4f in the core can leave false steps in formation energy against La and Lu, which keep it in the valence. We haven't measured them in LDA. A frozen 4f shell overstates the lanthanides' contraction. In our r²SCAN tests against measured cells, insulators' volumes were typically 2% too large with Pr or Nd and 1 to 2% too small with Dy to Tm, against 0.5% too large with Y, La or Lu. Tb's filled 4f level can really lie above the anions' bands, and narrow the gap greatly. Tb₂O₃'s measured optical gap is 3.8 eV (quoted by Gillen et al., arXiv:1208.0503), while in our test HSE06 gave 5.1 with that shell frozen."], "structure": {"cell": {"a": 6.234, "c": 12.127}, "sites": [["Tb", "2a", 0, 0, 0], ["Tb", "4b", "1/3", "2/3", 0.0382], ["In", "6c", 0.3336, 0, 0.2716], ["O", "2a", 0, 0, 0.3041], ["O", "4b", "1/3", "2/3", 0.2412], ["O", "6c", 0.3047, 0, 0.1002], ["O", "6c", 0.3631, 0, 0.4411]], "relaxed_in": "LDA", "starting_structure": "a measured one from the Crystallography Open Database", "before_relaxation": {"space_group": "P6_3cm", "cell": {"a": 6.309, "c": 12.307}, "sites": [["Tb", "2a", 0, 0, 0], ["Tb", "4b", "1/3", "2/3", 0.0321], ["In", "6c", 0.334, 0, 0.2688], ["O", "2a", 0, 0, 0.3], ["O", "4b", "1/3", "2/3", 0.246], ["O", "6c", 0.317, 0, 0.1001], ["O", "6c", 0.3654, 0, 0.4367]]}}, "values": {"volume_Å3_per_atom": 13.61, "density_g_per_cm3": 7.85, "formation_energy_eV_per_atom": -2.889, "band_gap_eV": 2.16, "least_direct_gap_eV": 2.31, "magnetic_order_without_4f_moments": "none"}, "measured": ["Measured at an unlisted temperature: a = 6.309 Å and c = 12.307 Å (Min et al., Crystals, 2023; COD 1568586). The relaxed volume is 3.8% smaller. In the measured cell, the relaxed fractional coordinates put every atom within 0.09 Å of its measured place."], "notes_on_the_results": {"notes": ["Relaxed TbInO₃: space group P6_3cm, 30 atoms in the primitive cell, 13.61 Å³ per atom, 7.85 g/cm³", "Neighbours: Tb1 and Tb2 have 7 O at 2.25 to 2.46 Å. In has 5 O at 2.06 to 2.12 Å [InO₅ trigonal bipyramid]. O1 and O2 have 3 In at 2.11 to 2.12 Å and 1 Tb at 2.38 to 2.46 Å. O3 and O4 have 1 In at 2.06 to 2.09 Å and 3 Tb at 2.25 to 2.37 Å. The shortest Tb–In distance is 3.46 Å, In–In 3.60 Å and Tb–Tb 3.60 Å.", "Formation energy: −2.889 eV per atom, from hcp Tb (space group P6_3/mmc), tetragonal In (space group I4/mmm) and O₂ molecules.", "Magnetism: no moments survive from a start with parallel spins. Tb's 4f moment is left out, since its 4f electrons are held in the core.", "Band gap (LDA): 2.16 eV, indirect, from a point near k = (0.38, 0, 0) to Γ. The least direct gap is 2.31 eV, at Γ. Here k is in the reciprocal axes of the conventional cell."]}, "run_times": {"this_calculation": ["The learned potential PET-OMat, first guess at the structure, which DFT may not use (30 atoms): 9 s on 4 vCPUs (AMD EPYC).", "Our DFT code, LDA single point, 2 runs (30 atoms): 18 s (108 k-points) and 33 s (32 k-points, spin-polarised) on 4 vCPUs (AMD EPYC).", "Our DFT code, LDA relaxation (30 atoms, 32 k-points, 5 steps): 55 s on 4 vCPUs (AMD EPYC).", "Our DFT code, LDA single point with band energies (30 atoms, 32 k-points, bands at 40 k-points): 28 s on 16 vCPUs (AMD EPYC).", "Our DFT code, LDA single point with band energies (30 atoms, 32 k-points, bands at 13 k-points): 30 s on 4 vCPUs (AMD EPYC).", "Together these used 17 vCPU-minutes."]}}